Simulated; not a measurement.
{"formula": "CaCuO2", "space_group": "C2/m", "property": "Bader charges", "method": {"name": "r²SCAN+U (U = 3 eV on Cu), with Bader's analysis of the density", "program": "our DFT code", "known_error": "In our tests on over 100 crystals, our DFT code's and VASP's mean charges of an element differed by 0.01 e in the median, and by about 0.3 e at most, in perchlorates, where our DFT code's match a calculation with all the electrons."}, "notes": ["A Bader charge is not an oxidation state: in a salt it's usually smaller, and in an alloy it also counts how the atoms share the space.", "Our own script averages the atoms' charges, and gives any maximum of the density on a bond between two like atoms of a non-metal or metalloid to those atoms.", "The remaining notes are on the crystal's structure and ground state.", "In our tests on ten oxides and oxychlorides of divalent Cu, the gap in r²SCAN with a U missed measured ones by 0.4 eV on average, and was from 1.0 too narrow to 0.4 too wide.", "r²SCAN+U can choose the wrong magnetic order, or give one to a crystal that really has none."], "caution": "The crystal's structure or ground state is in some doubt; see the notes after the results.", "structure": {"cell": {"a": 6.308, "b": 2.993, "c": 6.038, "beta": 121.58}, "sites": [["Ca", "2a", 0, 0, 0], ["Cu", "2c", 0, 0, 0.5], ["O", "4i", 0.4425, 0, 0.2562]], "relaxed_in": "r²SCAN+U (U = 3 eV on Cu)", "starting_structure": "a calculated one from the Alexandria database"}, "values": {"mean_charges_e": {"Ca": 1.54, "Cu": 1.09, "O": -1.32}, "mean_basin_volumes_Å3": {"Ca": 11.0, "Cu": 11.2, "O": 13.2}}, "ground_state": {"method": "r²SCAN+U", "program": "our DFT code", "energy_above_hull_meV_per_atom": 47, "magnetic_order": "antiferromagnetic"}, "notes_on_the_results": {"notes": ["The remaining notes are on the crystal's structure and ground state.", "Another structure of this formula, one from the Materials Project in space group P4/mmm, lies 34 meV per atom below the crystal."]}, "run_times": {"this_property": ["Our DFT code, r²SCAN+U single point with Bader charges (8 atoms, 405 k-points, spin-polarised): 13 s on 16 vCPUs (Intel Xeon)."]}}